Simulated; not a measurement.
{"step": "SiBrN(CH3)2* → SiN(CH3)2* + Br*", "face": "tetragonal MoSi₂(112)", "about": "Part of a network of reactions for the thermal atomic layer deposition of MoSi2 on itself. The slab was cut from the crystal at rev-vdW-DF2's lattice (a = 3.215, c = 7.867 Å), and is 8.3 Å thick, with its lowest 57% of atoms held and Si outermost. In rev-vdW-DF2 it had the lowest surface energy of 19 endings of 9 low-index faces that aren't polar, each in its smallest cell, at chemical potentials midway between those of the film's equilibria with its two neighbouring solids. In rev-vdW-DF2's tests of this slab with Cl, CO and an adatom, a finer k-mesh than the energies' moved an energy of adsorption by up to 0.02 eV (1.8%), a wider cell (where the site was the same) by 0.03 eV (2.3%), and more held layers by 0.09 eV (7.4%), where the percentages are of those energies' mean size. Its outer atoms shift off their symmetric places, in patterns that lie within 0.02 eV a cell of one another. The film is taken to be this form of the crystal, though it may grow in another, or be amorphous.", "method": "Plane-wave PAW DFT in our DFT code. rev-vdW-DF2 made the structures and vibrations, from starts that learned potentials proposed, and r²SCAN+rVV10, optB88-vdW and RPBE are single points on those structures. optB88-vdW is close kin to rev-vdW-DF2, so their agreement shows little, and RPBE has no dispersion, so it binds large fragments too weakly. A star marks what is adsorbed. Each fragment is alone in its cell on a clean face, where a film that grows is crowded and rough. Energies are electronic, with no zero-point energy unless they say so. The slab is Mo24Si60, with its lowest 48 atoms held, in a cell of 1.24 nm² by 25 Å, with a dipole correction. Its k-mesh is 2×2 shifted for structures and 3×3 for energies, which are extrapolated from a Gaussian smearing of 0.2 eV. Each energy had a search for lower electronic states. rev-vdW-DF2's also tested for a magnet, and the other methods have spin only where it found one. Wavenumbers are with the slab held still, so by the reduced mass the stretch of a bond to one of its atoms is too low, by up to about half where that atom is much the lighter. Reactants and products are each at their lowest found, and apart, from runs that aren't among those timed here. Atoms count as bonded within 1.22 times the sum of their covalent radii plus 0.1 Å, and hollows of different stacking aren't told apart.", "search": "The learned potential PET-MAD began 18 scans and 40 guesses with the bonds half made, and refined the lowest, which it also tried at 24 other places. Another learned potential climbed from 32 copies of the lowest tops. DFT tried 4 of the lowest paths, and a lower one may exist. Moves between sites and conformers are taken to be faster than the step. One calculator jumped between all these structures, which is the likely cause of any warning on its trajectory's energy.", "known_errors": ["Against 15 barriers of small molecules on Ru, Rh, Ir and NiAl, derived from measurements (three are those of functionals that match molecular beams, one of them RPBE), the mean absolute error was 0.41 eV (46% of the mean size) in rev-vdW-DF2, 0.50 (55%) in r²SCAN+rVV10, 0.35 (39%) in optB88-vdW and 0.16 (18%) in RPBE. On average rev-vdW-DF2 put the 7 from the gas 0.56 eV (77%) too low, the 5 splittings on the surface 0.29 eV (31%) too low and the 3 recombinations 0.28 eV (22%) too high. In rev-vdW-DF2, 29 differences between them of over 0.2 eV (0.87 on average) were 58% off, and 86% had the right sign. So rev-vdW-DF2 missed our pass mark (0.2 eV and 25%, with differences under 50% off and 85% right in sign). RPBE met it. Trends between faces are barely tested. No measured case had a halogen, a precursor or a large ligand, or was on Mo or a silicide.", "A random 162 steps were searched again on PET-MAD alone, about three times as hard and from another seed. In rev-vdW-DF2 its top was over 0.1 eV lower (about 14% of a typical barrier) in 24, and that much higher in 11. Only 10 of the lower ones were converged saddles that lead to the products, and those were at most 0.5 eV lower.", "As a test of the program alone, VASP made r²SCAN+rVV10 single points on the same structures for 1099 steps of smaller fragments without spin. Its barriers differed from our DFT code's by a mean 0.004 eV (0.6% of their mean size), and by at most 0.03."], "outcome": "The top is a saddle that was converged on DFT's forces, with a negative curvature along its mode. DFT relaxations from its two sides gave the structures before and after it. Those could stop at 0.05 eV/Å, so either may be a shelf and no true minimum.", "top_above_the_reactants_eV": {"rev-vdW-DF2": 0.27, "r²SCAN+rVV10": 0.37, "optB88-vdW": 0.3, "RPBE": 0.25, "range": "0.12 eV, 40% of their mean size (0.10 eV without RPBE)"}, "reaction_energy_eV": {"rev-vdW-DF2": -0.09, "r²SCAN+rVV10": 0.02, "optB88-vdW": -0.09, "RPBE": -0.21, "range": "0.23 eV, 224% of their mean size (0.11 eV without RPBE)", "signs": "too near zero to tell"}, "rates": {"about": "By transition-state theory, at kT/h over the highest in free energy of the top and the two sides, with no tunnelling, diffusion or count of equivalent paths. Where two fragments meet, a constant is per site, and is to be multiplied by both coverages. The adsorbate's atoms vibrate harmonically on a rigid slab, with imaginary modes and those under 50 cm⁻¹ raised to that, which understates the entropy of what is loosely bound.", "°C": [200, 300, 400], "forward": {"rev-vdW-DF2_zero_point_change_to_the_top_eV": -0.02, "rev-vdW-DF2_prefactor_over_the_top_at_300_°C_per_s": "2.4e+12", "log10_rate_constant_per_s": {"rev-vdW-DF2": [9.7, 10.2, 10.5], "r²SCAN+rVV10": [8.6, 9.3, 9.7], "optB88-vdW": [9.4, 9.9, 10.3], "RPBE": [9.9, 10.3, 10.7], "range": [1.3, 1.0, 1.0], "range_without_RPBE": [1.1, 0.9, 0.8]}}, "backward": {"rev-vdW-DF2_zero_point_change_to_the_top_eV": 0.02, "rev-vdW-DF2_prefactor_over_the_top_at_300_°C_per_s": "9.2e+11", "log10_rate_constant_per_s": {"rev-vdW-DF2": [7.9, 8.6, 9.1], "r²SCAN+rVV10": [8.0, 8.7, 9.2], "optB88-vdW": [7.7, 8.4, 8.9], "RPBE": [6.9, 7.8, 8.4], "range": [1.1, 0.9, 0.8], "range_without_RPBE": [0.3, 0.3, 0.3]}}}, "in_rev-vdW-DF2": {"apart": {"SiBrN(CH3)2*": "N to 1 Si; Si to 1 Mo and 2 Si", "Br*": "Br to 1 Si", "SiN(CH3)2*": "N to 1 Si; Si to 1 Mo and 2 Si"}, "along_the_path": {"before": {"eV_against_the_top_on_the_structures_mesh": -0.26, "parting_Si10–Br11_Å": 2.28, "bonded": "N to 1 Si; Si to 1 Mo and 2 Si"}, "top": {"eV_against_the_top_on_the_structures_mesh": 0.0, "parting_Si10–Br11_Å": 2.5, "bonded": "N to 1 Si; Si to 1 Mo and 2 Si; Br to 1 Si"}, "after": {"eV_against_the_top_on_the_structures_mesh": -0.43, "parting_Si10–Br11_Å": 3.38, "bonded": "N to 1 Si; Si to 1 Mo and 2 Si; Br to 1 Si"}}, "at_the_top": {"bonds_to_the_slab_Å": {"N5–Si(s)": [1.96], "Si10–Si(s)": [2.32, 2.66], "Si10–Mo(s)": [2.47], "Br11–Si(s)": [2.79]}, "own_bonds_Å": {"C1–N5": 1.49, "N5–C6": 1.48, "N5–Si10": 1.92, "Si10–Br11": 2.5}, "bader_charge_e": -0.57, "bader_charges_e": {"C1": 0.28, "N5": -1.5, "C6": 0.29, "Si10": 0.71, "Br11": -0.53}, "work_function_eV": {"clean": 4.58, "with_it": 3.98}, "d_band_centre_of_the_bonded_atoms_when_clean_eV": -0.28, "largest_move_of_a_slab_atom_Å": 0.57, "wavenumbers_cm-1": "50i 44 83 111 124 175 205 216 242 275 294 339 382 432 505 876 1005 1074 1102 1141 1202 1384 1409 1419 1425 1440 1442 2929 2931 3000 3002 3017 3027", "structure_Å": "C1 0.00 0.00 2.61; H2 -0.08 -0.58 3.54; H3 0.27 1.04 2.85; H4 0.78 -0.43 1.97; N5 -1.30 -0.02 1.89; C6 -2.35 0.63 2.71; H7 -2.12 1.70 2.84; H8 -3.33 0.53 2.22; H9 -2.40 0.14 3.70; Si10 -1.79 -1.71 1.12; Br11 -3.51 -2.73 2.62; Si(s) -1.21 0.66 0.06; Mo(s) -2.65 -1.23 -1.15; Si(s) -0.06 -2.19 -0.35; Si(s) -4.35 -2.68 -0.04"}}, "run_times": ["a search for a fragment's poses with the learned potential PET-MAD (95 atoms): 751 s on 16 vCPUs (AMD EPYC).", "a search for a step's saddles with the learned potential PET-MAD (95 atoms): 2,077 s on 16 vCPUs (AMD EPYC).", "rev-vdW-DF2 search for a saddle and its ends in our DFT code, with the learned potential PET-MAD choosing the steps, 2 runs (95 atoms): 565 to 1,108 s each on 16 vCPUs (AMD EPYC).", "rev-vdW-DF2 relaxation of a slab in our DFT code (84 atoms): 23 s on 16 vCPUs (AMD EPYC).", "rev-vdW-DF2 single point on a slab in our DFT code, with a search for lower electronic states, 3 runs (84 to 95 atoms): 16 to 305 s each on 16 vCPUs (AMD EPYC).", "r²SCAN+rVV10 single point on a slab in our DFT code, with a search for lower electronic states, 2 runs (84 to 95 atoms): 92 to 156 s each on 16 vCPUs (AMD EPYC).", "optB88-vdW single point on a slab in our DFT code, with a search for lower electronic states, 2 runs (84 to 95 atoms): 29 to 57 s each on 16 vCPUs (AMD EPYC).", "RPBE single point on a slab in our DFT code, with a search for lower electronic states, 2 runs (84 to 95 atoms): 41 to 44 s each on 16 vCPUs (AMD EPYC).", "searches for saddles and their ends with a learned potential, and not DFT (95 atoms): 26 s on one shared H100.", "rev-vdW-DF2 force constants of an adsorbate by finite differences in our DFT code, 2 runs (95 atoms): 529 to 602 s each on 16 vCPUs (AMD EPYC)."]}